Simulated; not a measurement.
{"what": "The least recoil energy that knocks AlF₂ off a surface, as in sputtering and in the ion step of plasma atomic layer etching", "surface": "bare Al(110), then modified (added F: 4 in the cell, or 4.4 per nm²)", "kick": "It's given to the group AlF₂, led by its Al, along the outward normal. All its atoms get the same velocity, whereas a real collision usually hits one. Of a recoil of the Al alone, only 42% would be the motion of the group as a whole, so its threshold could be quite different.", "series": "Other records change the material, its ending, the modifier, its coverage, the kicked atoms or the angle.", "method": "Born–Oppenheimer molecular dynamics in plane-wave PAW DFT, with r²SCAN in VASP, a cutoff of 400 eV and no dipole correction. It has a shifted 2×2 mesh, Gaussian smearing of 0.2 eV, whose free energy it follows, and the PAW files Al and F.", "search": "The kicked atoms are given one common velocity, and the rest start still, at 0 K. Velocity Verlet moves them on VASP's forces, with no thermostat and a time step that keeps each move under about 0.1 Å. As bonds stretch, the electrons are solved again from spin-polarised starts, and a lower state is taken. A trial near the threshold then goes back to about where that state became the lower. The energy that it still gains is added to the outward motion of the kicked atoms and their ligands. A trial ends once the leading atom has turned back, or has come clear, with whatever it carries, by 2.5 Å more than the covalent radii's sum and at least 4 Å, or by 0.8 Å less once it's over the whole slab and pulled by under 0.2 eV/Å. One that does neither in 1.6 ps or 700 steps, or that nears the slab's next image, counts as not leaving. One that is clear counts as leaving if it has energy to spare. That is its kinetic energy along the normal, less the binding that remains and the numerical drift of the total energy, of which a hot molecule, or one with atoms that weren't kicked, is charged only its rise's share. The binding comes from the slab and the fragment calculated apart, each neutral and as it stands. Kicks are tried until one that takes it off and one that doesn't lie within 6%. That assumes that a stronger kick never does less, which can fail where the atom runs into others or can take them with it. Where that seemed likely, a weaker kick was tried too.", "limits": "This is one site and one direction, and counts only the first flight. What leaves is taken to be neutral, and the electrons stay in their lowest state that was found. Their total spin is free to change, which a real flight may be too quick for, and would then cost more. There are no vibrations, which would spread the threshold, and no spin–orbit coupling, which would lower it for a heavy open-shell atom. It isn't the ion energy at which sputtering begins, since an ion passes on only part of its energy, and that has to be turned outwards.", "check_against_measurements": "Three thresholds in r²SCAN were checked against electron-beam damage. A threshold's largest part is the energy to free an atom, which was checked by 24 elements' cohesive energies, without zero-point or spin–orbit terms. In r²SCAN those are a mean of 0.36 eV (6%) off, and the differences between elements 0.51 eV (25%), of which 94% have the right sign. The three thresholds meet the marks that were set beforehand, but those differences miss theirs, of 20%, so a comparison between elemental solids is rough. Al's own cohesive energy is 3.61 eV, 6.5% over the measured one (Kittel, 2005). Its bonds to other elements weren't checked.", "slab": "Al₆₄F₄, over 90 Å². The slab was cut from the bulk crystal, with 8 atomic layers. The lowest 3 are held at the bulk's places. The modified layer is the lowest, in r²SCAN+rVV10 in our DFT code, of those that learned potentials proposed after 6,329 trial structures. A plasma leaves a layer that is less ordered, and often thicker. Its lattice is r²SCAN+rVV10's, from our DFT code. Its free atoms were relaxed in r²SCAN in VASP, to a largest force of 0.04 eV/Å.", "threshold_in_r²SCAN": {"eV": 8.89, "between_eV": [8.648, 9.124], "found": "as the middle of those two kicks, to within 2.7%", "the_Al_leaves_just_above_it_as": "AlF₂", "ratio_to_the_frozen_removal_energy": 2.0}, "the_kicked_atoms": {"about": "In r²SCAN, before the kick. Bonds are judged by distance, up to 1.25 times the covalent radii's sum, but none is counted between a compound's cations, and only one for an H on a non-metal. Bader's charges scatter by about 0.1 e between like atoms.", "kicked_mass_Da": 65.0, "depth_of_the_Al_under_the_highest_atom_Å": 1.43, "bonds_to_the_rest_Å": {"Al–F": [1.75, 1.76]}, "bonds_within_the_group_Å": {"Al–F": [1.64, 1.65]}, "Bader_charges_e": {"the_kicked_Al": 2.51, "the_whole_group": 0.81, "mean_of_the_atoms_that_hold_it": {"F": -0.93}}}, "frozen_removal_energy": {"about": "The energy to take the kicked atoms far away with every atom frozen, theirs and the slab's, as single points on the r²SCAN structure. The slab and the free atoms are each neutral, and each the lowest that a few starting spins led to. The other methods start from r²SCAN's electronic states, and only rVV10 has long-range dispersion. Nothing relaxes, so it's more than a desorption energy.", "eV": {"r²SCAN": 4.45, "r²SCAN+rVV10": 4.6, "PBEsol": 4.21, "RPBE": 3.54}, "the_methods": "agree that it costs energy", "spread_eV": 1.07, "spread_%_of_r²SCAN's": 24.0, "moments_in_r²SCAN_μB": {"free AlF₂": 1, "the slab that is left": 0.0}}, "trials_in_r²SCAN": [{"kick_eV": 6.529, "outcome": "the Al turned back", "after_fs": 214, "steps_calculated": 79, "highest_rise_of_the_group's_centre_Å": 2.2, "drift_of_the_total_energy_%_of_the_kick": 0.3}, {"kick_eV": 8.161, "outcome": "the Al turned back", "after_fs": 375, "steps_calculated": 134, "highest_rise_of_the_group's_centre_Å": 2.39, "drift_of_the_total_energy_%_of_the_kick": 1.3}, {"kick_eV": 8.648, "outcome": "the Al turned back", "after_fs": 277, "steps_calculated": 101, "highest_rise_of_the_group's_centre_Å": 2.23, "drift_of_the_total_energy_%_of_the_kick": 1.2}, {"kick_eV": 9.124, "outcome": "AlF₂ leaves", "after_fs": 108, "steps_calculated": 51, "highest_rise_of_the_group's_centre_Å": 3.18, "kinetic_energy_along_the_normal_eV": 1.36, "binding_that_remains_eV": 0.13, "spare_eV": 1.19, "gained_by_changes_of_spin_state_eV": 0.12, "drift_of_the_total_energy_%_of_the_kick": 0.6}, {"kick_eV": 10.2, "outcome": "AlF₂ leaves", "after_fs": 75, "steps_calculated": 45, "highest_rise_of_the_group's_centre_Å": 2.97, "kinetic_energy_along_the_normal_eV": 3.56, "binding_that_remains_eV": 0.2, "spare_eV": 3.36, "gained_by_changes_of_spin_state_eV": 0.05, "drift_of_the_total_energy_%_of_the_kick": 0.1}], "tests_of_the_method": {"The frozen removal energy in r²SCAN on a shifted 3×4 mesh": {"eV": 4.49, "difference_eV": 0.04, "difference_%": 1.0}}, "structure": {"about": "In Å, with atoms counted from 0.", "cell": [[11.281, 0.0, 0.0], [0.0, 7.977, 0.0], [0.0, 0.0, 28.1]], "symbols": ["Al", "Al", "Al", "Al", "Al", "Al", "Al", "Al", "Al", "Al", "Al", "Al", "Al", "Al", "Al", "Al", "Al", "Al", "Al", "Al", "Al", "Al", "Al", "Al", "Al", "Al", "Al", "Al", "Al", "Al", "Al", "Al", "Al", "Al", "Al", "Al", "Al", "Al", "Al", "Al", "Al", "Al", "Al", "Al", "Al", "Al", "Al", "Al", "Al", "Al", "Al", "Al", "Al", "Al", "Al", "Al", "Al", "Al", "Al", "Al", "Al", "Al", "Al", "Al", "F", "F", "F", "F"], "positions": [[1.41, 1.994, 2.0], [1.41, 5.983, 2.0], [4.23, 1.994, 2.0], [4.23, 5.983, 2.0], [7.051, 1.994, 2.0], [7.051, 5.983, 2.0], [9.871, 1.994, 2.0], [9.871, 5.983, 2.0], [2.82, 3.988, 3.41], [2.82, 0.0, 3.41], [5.64, 3.988, 3.41], [5.64, 0.0, 3.41], [8.461, 3.988, 3.41], [8.461, 0.0, 3.41], [0.0, 3.988, 3.41], [0.0, 0.0, 3.41], [4.23, 5.983, 4.82], [4.23, 1.994, 4.82], [7.051, 5.983, 4.82], [7.051, 1.994, 4.82], [9.871, 5.983, 4.82], [9.871, 1.994, 4.82], [1.41, 5.983, 4.82], [1.41, 1.994, 4.82], [5.642, 0.0, 6.218], [5.643, 3.99, 6.249], [8.476, 0.001, 6.248], [8.462, 3.99, 6.267], [-0.003, 0.001, 6.285], [-0.003, 3.988, 6.239], [2.8, 0.001, 6.238], [2.816, 3.989, 6.251], [7.058, 1.978, 7.721], [7.058, 6.001, 7.72], [9.872, 1.984, 7.745], [9.873, 5.996, 7.744], [1.395, 1.995, 7.737], [1.395, 5.984, 7.738], [4.228, 1.984, 7.708], [4.227, 5.998, 7.709], [8.508, 3.992, 9.153], [8.439, -0.002, 9.164], [-0.003, 3.99, 9.128], [-0.013, 0.002, 9.198], [2.781, 3.993, 9.127], [2.831, 0.002, 9.124], [5.631, 3.994, 9.094], [5.648, -0.001, 9.107], [1.404, 6.061, 10.637], [1.404, 1.924, 10.634], [4.239, 5.98, 10.572], [4.236, 2.003, 10.56], [5.637, 7.984, 11.836], [2.899, 0.006, 11.895], [2.786, 3.992, 11.831], [7.045, 5.928, 10.644], [8.37, 0.008, 11.909], [7.046, 2.05, 10.625], [-1.41, -1.932, 10.682], [0.039, 3.993, 11.852], [8.541, -3.989, 11.926], [5.556, 3.984, 11.913], [7.044, -4.655, 14.789], [9.875, 1.937, 10.676], [8.363, -4.087, 13.779], [7.047, -6.303, 14.736], [5.723, -4.103, 13.774], [7.043, -3.847, 16.215]], "held_atoms": [0, 1, 2, 3, 4, 5, 6, 7, 8, 9, 10, 11, 12, 13, 14, 15, 16, 17, 18, 19, 20, 21, 22, 23], "kicked_atoms": [62, 65, 67], "direction_of_the_kick": [0, 0, 1], "moves_of_over_0.2_Å_by_the_end_of_the_trial_at_9.124_eV": {"Al 55": [-0.01, -0.14, 0.18], "Al 60": [-0.04, -0.24, 1.21], "Al 61": [0.03, -0.23, 1.19], "Al 62": [0.02, 0.15, 3.31], "F 64": [0.57, -0.34, 1.14], "F 65": [0.01, 0.19, 3.87], "F 66": [-0.57, -0.33, 1.11], "F 67": [0.02, 1.01, 2.3]}}, "run_times": ["r²SCAN relaxation in VASP (68 atoms): 899 s on 32 vCPUs (Intel Xeon).", "single point in VASP (r²SCAN), 6 runs (65 to 68 atoms): 137 to 635 s each on 32 vCPUs (AMD EPYC, Intel Xeon).", "single points of a free atom or molecule in VASP, in several spin states (r²SCAN), 3 runs (3 atoms): 38 to 88 s each on 16 vCPUs (AMD EPYC).", "a leg of a r²SCAN trajectory in VASP, 9 runs (68 atoms): 466 to 9,041 s each on 32 vCPUs (AMD EPYC, Intel Xeon).", "single points in VASP (r²SCAN, r²SCAN+rVV10, PBEsol, RPBE), 2 runs (65 to 68 atoms): 292 to 401 s each on 32 vCPUs (AMD EPYC, Intel Xeon).", "single points of a free atom or molecule in VASP, in several spin states (r²SCAN, r²SCAN+rVV10, PBEsol, RPBE) (3 atoms): 57 s on 16 vCPUs (AMD EPYC).", "r²SCAN single point in VASP, with Bader's charges by critic2 (68 atoms): 194 s on 32 vCPUs (Intel Xeon)."]}